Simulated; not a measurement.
{"formula": "GaAlP2", "space_group": "R3m", "property": "surface energy and band edges", "of": {"face": "(1 1 -2 0)", "termination": "GaAlP2, with GaAlP2 at 1.93 Å beneath it as cut"}, "method": {"name": "r²SCAN on a slab, with HSE06 for the band edges that are marked so", "program": "dft", "known_error": "In our tests on ten faces, ionisation energies were on average 0.4 eV off in HSE06 and 0.8 in r²SCAN, and up to 1.1 and 1.7 too low (MgO), and seven faces' affinities 0.3 and 0.4 eV off on average, and up to 0.9 and 1.2; the surface energy is untested."}, "notes": ["The band edges are the crystal's own, and leave out the face's states in the gap.", "The cut breaks 4.7 Al–P (2.37 Å) and 4.7 Ga–P (2.37 Å) bonds per nm², for the two new faces together.", "The slab is bare and stoichiometric. A learned potential (PET-OMat) chose its cut and starting positions, from which r²SCAN relaxed it, with its middle held. A reconstruction may have been missed.", "The remaining notes are on the crystal's structure and ground state.", "The gap in r²SCAN is typically 20 to 30% too narrow, by our tests."], "structure": {"cell": {"a": 3.866, "c": 18.936}, "sites": [["Ga", "3a", 0, 0, 0], ["Al", "3a", 0, 0, 0.4997], ["P", "3a", 0, 0, 0.125], ["P", "3a", 0, 0, 0.6249]], "relaxed_in": "r²SCAN", "starting_structure": "a guess, made by putting other elements into another crystal's structure, and relaxing or resizing it with learned potentials", "slab": {"atoms": 40, "thickness_A": 19.3, "surface_cell": {"a": 6.7, "b": 6.7, "gamma": 109.5}}}, "values": {"surface_energy_J_per_m2": 0.98, "ionisation_energy_eV": 5.73, "electron_affinity_eV": 3.85, "ionisation_energy_hse06_eV": 5.97, "electron_affinity_hse06_eV": 3.71, "gap_at_face_eV": 1.46, "empty_surface_states_below_conduction_bottom_eV": 0.42, "tensile_surface_stress_averaged_over_directions_N_per_m": 0.6, "outer_atoms_move_out_from_slab_middle_A": {"Ga": -0.43, "Al": -0.42, "P": 0.18}}, "ground_state": {"method": "r²SCAN", "program": "dft", "energy_above_hull_meV_per_atom": 3, "magnetic_order": "none"}, "run_times": {"this_property": ["The learned potential PET-OMat, first guess at the structure, which DFT may not use (4 atoms): 8 s on 4 vCPUs (AMD EPYC).", "The learned potential PET-OMat, screening and relaxations of candidate slabs, 5 runs (at most 128 atoms): from 30 s (1 face) to 2.2 min (12 faces) on 16 vCPUs, summing to 4.9 min.", "r²SCAN relaxation in a fixed cell, 4 runs (cell with vacuum): from 13 s (28 atoms, 9 k-points, 4 steps) to 26 s (40 atoms, 10 k-points, 4 steps) on 16 vCPUs (AMD EPYC), summing to 85 s.", "r²SCAN single point, 13 runs: from 6 s (4 atoms, 144 k-points) to 47 s (4 atoms, 2,548 k-points) on 4 vCPUs (AMD EPYC), summing to 3.7 min.", "r²SCAN single point, 10 runs: from 18 s (40 atoms, 9 k-points, cell with vacuum) to 1.9 min (56 atoms, 63 k-points, cell with vacuum) on 16 vCPUs (AMD EPYC), summing to 7.3 min.", "r²SCAN single point with band energies, 2 runs (40 atoms, cell with vacuum): 43 s (9 k-points, bands at 20 k-points) and 69 s (12 k-points, bands at 21 k-points) on 16 vCPUs (AMD EPYC).", "r²SCAN single point with band energies (4 atoms, 108 k-points, bands at 1 k-point): 4 s on 4 vCPUs (AMD EPYC).", "HSE06 single point with band energies (4 atoms, 108 k-points, bands at 1 k-point): 8 s on 16 vCPUs (AMD EPYC).", "HSE06 single point, 2 runs (28 atoms, cell with vacuum): 2.2 min (4 k-points) and 4.5 min (8 k-points) on 16 vCPUs (AMD EPYC).", "Together these used 6.2 vCPU-hours.", "These runs were for 6 cuts of its faces together."]}}